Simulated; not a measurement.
{"formula": "C6H6F4N4O8", "space_group": "P2_1/c", "property": "Bader charges", "method": {"name": "r²SCAN+rVV10, with Bader's analysis of the density", "program": "our DFT code", "known_error": "In our tests on over 100 crystals, our DFT code's and VASP's mean charges of an element differed by 0.01 e in the median, and by about 0.3 e at most, in perchlorates, where our DFT code's match a calculation with all the electrons."}, "notes": ["Sites are numbered by element in the order of the structure's list, and are given only where an element's atoms differ by 0.05 e or more.", "A Bader charge is not an oxidation state: in a salt it's usually smaller, and in an alloy it also counts how the atoms share the space.", "Our own script averages the atoms' charges, and gives any maximum of the density on a bond between two like atoms of a non-metal or metalloid to those atoms.", "The remaining notes are on the crystal's structure and ground state.", "In a crystal of molecules, the gap in r²SCAN+rVV10 was typically 35 to 45% narrower than by G₀W₀ in our tests."], "values": {"mean_charges_e": {"C": 1.29, "H": 0.28, "O": -0.82, "N": -0.04, "F": -0.67}, "charges_of_unlike_sites_e": {"C1": 0.45, "C2": 1.21, "C3": 2.2, "H1": 0.13, "H2": 0.13, "H3": 0.56, "O1": -1.24, "O2": -1.13, "O3": -0.45, "O4": -0.46, "N1": -0.82, "N2": 0.75}, "mean_basin_volumes_Å3": {"C": 5.0, "H": 4.3, "O": 15.0, "N": 9.3, "F": 14.2}}, "structure": {"cell": {"a": 4.875, "b": 13.029, "c": 8.93, "beta": 105.24}, "sites": [["C", "4e", 0.0045, 0.0332, 0.2132], ["C", "4e", 0.1125, 0.0212, 0.0707], ["C", "4e", 0.1739, 0.1125, 0.4539], ["H", "4e", 0.0603, 0.0412, 0.7518], ["H", "4e", 0.172, 0.5874, 0.309], ["H", "4e", 0.3953, 0.6574, 0.9857], ["O", "4e", 0.0588, 0.6107, 0.0233], ["O", "4e", 0.2418, 0.0723, 0.3306], ["O", "4e", 0.2296, 0.2021, 0.7397], ["O", "4e", 0.3439, 0.7503, 0.7602], ["N", "4e", 0.4198, 0.1544, 0.5481], ["N", "4e", 0.4323, 0.2058, 0.685], ["F", "4e", 0.2043, 0.1128, 0.029], ["F", "4e", 0.3399, 0.544, 0.6007]], "relaxed_in": "r²SCAN+rVV10", "starting_structure": "a measured one from the Crystallography Open Database"}, "ground_state": {"method": "r²SCAN+rVV10", "program": "our DFT code", "energy_above_hull_meV_per_atom": 453, "magnetic_order": "none"}, "notes_on_the_results": {"notes": ["The remaining notes are on the crystal's structure and ground state.", "Its volume ends 7% smaller than in the measured structure from which it began. The calculation leaves out thermal and zero-point expansion."]}, "run_times": {"this_property": ["Our DFT code, r²SCAN+rVV10 single point with Bader charges (56 atoms, 84 k-points): 67 s on 16 vCPUs (Intel Xeon)."]}}